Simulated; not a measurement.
{"formula": "NbCu", "space_group": "Cmcm", "property": "orbital make-up of the electronic states", "method": {"name": "r²SCAN, with Löwdin's projections of the states", "program": "our DFT code", "known_error": "In our tests on 61 crystals, our DFT code and VASP agreed within 0.05 eV on a centre and 1 point on a share nine times in ten, but another choice of orbitals often changes a share by 10 to 60% of itself, and typically moves a centre by 0.1 eV, or by 0.3 for an early metal's d and 0.7 for a metal's p."}, "notes": ["Our DFT code projects the states on free atoms' orbitals, made orthogonal by Löwdin's method, and our own script averages over energy, so counts and shares are approximate.", "A shell's centre is the mean energy of the middle 80% of its filled states, over all its element's atoms, and its marks are the means around their 10% and 90% points. Its count includes its share of the bonds, so a formally empty shell has one too.", "Energies are from the Fermi level, and states are counted down to −12 eV, or −17 for Nb 4d. A shell may have gaps between its marks, so its centre is a mean and needn't be a level. Weight in a distant band can pull a mark far out, and the centre too.", "Densities of states are of both spins, and are converged to about 5%, except beside narrow peaks and in dips. Those at the Fermi level are averaged over about 0.1 eV, so beside a steep edge they take in its tail.", "The rest of the states lies in shells that aren't named, such as most elements' outer s, or in no orbital, as between the atoms. Most metals' empty p shells aren't projected on, so their neighbours' counts and shares take in part of that weight."], "structure": {"cell": {"a": 2.604, "b": 10.612, "c": 4.29}, "sites": [["Nb", "4c", 0, 0.1691, 0.25], ["Cu", "4c", 0, 0.4376, 0.25]], "relaxed_in": "r²SCAN", "starting_structure": "a calculated one from the Alexandria database"}, "values": {"filled_shells": {"Nb 4d": {"electrons_per_atom": 4.4, "centre_eV": -2.05, "lower_mark_eV": -4.6, "upper_mark_eV": -0.4}, "Cu 3d": {"electrons_per_atom": 9.7, "centre_eV": -3.34, "lower_mark_eV": -4.3, "upper_mark_eV": -2.1}}, "states_at_the_fermi_level_per_eV_per_atom": 0.62, "mean_states_per_eV_per_atom_in_ranges_from_the_fermi_level": {"−1.5 to 0 eV": 0.91, "−0.3 to 0 eV": 0.81, "0 to 0.3 eV": 0.51, "0 to 1.5 eV": 0.54}, "shares_at_the_fermi_level_percent": {"Nb 4d": 73, "Cu 3d": 9, "the rest": 18}, "states_at_the_fermi_level_per_eV_per_atom_of_its_element": {"Nb 4d": 0.9, "Cu 3d": 0.11}}, "ground_state": {"method": "r²SCAN", "program": "our DFT code", "energy_above_hull_meV_per_atom": 77, "magnetic_order": "none"}, "notes_on_the_results": {"notes": ["Within 1.5 eV of the Fermi level the density of states, per eV and atom and averaged over about 0.1 eV, is highest (1.33) at the lower end of that range. Within 1.5 eV of the Fermi level it is lowest (0.39) at +0.60 eV."]}, "run_times": {"this_property": ["Our DFT code, r²SCAN single point with density of states (4 atoms, 1,568 k-points, 10,140-point k-mesh for the density of states): 19 s on 16 vCPUs (AMD EPYC)."]}}